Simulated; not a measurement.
{"formula": "MgZnTe2", "space_group": "R3m", "property": "orbital make-up of the electronic states", "method": {"name": "r²SCAN+rVV10, with Löwdin's projections of the states", "program": "our DFT code", "known_error": "In our tests on 61 crystals, our DFT code and VASP agreed within 0.05 eV on a centre and 1 point on a share nine times in ten, but another choice of orbitals often changes a share by 10 to 60% of itself, and typically moves a centre by 0.1 eV, or by 0.3 for an early metal's d and 0.7 for a metal's p."}, "notes": ["Our DFT code projects the states on free atoms' orbitals, made orthogonal by Löwdin's method, and our own script averages over energy, so counts and shares are approximate.", "A shell's centre is the mean energy of the middle 80% of its filled states, over all its element's atoms, and its marks are the means around their 10% and 90% points. Its count includes its share of the bonds, so a formally empty shell has one too.", "In our tests against measurement (in arXiv:1505.05245 and arXiv:2007.11150), r²SCAN put the d states of Zn and Cd 1.6 to 3.2 eV too high.", "Energies are from the valence-band top, and states are counted down to −17 eV. A shell may have gaps between its marks, so its centre is a mean and needn't be a level. Weight in a distant band can pull a mark far out, and the centre too.", "The shares of the highest filled and the lowest empty state are means over any states that are degenerate with them. Those within 0.3 eV can differ, since a flatter band nearby can outweigh that state.", "These states are calculated without spin–orbit coupling, which would split Te 5p.", "The remaining notes are on the crystal's structure and ground state.", "The gap in r²SCAN+rVV10 is typically 20 to 30% too narrow, by our tests.", "With spin–orbit coupling a gap in r²SCAN+rVV10 is usually too narrow, so it needn't be nearer the real one than the gap without."], "caution": "Some of these results are doubtful; see the notes after them.", "values": {"filled_shells": {"Zn 3d": {"electrons_per_atom": 10.0, "centre_eV": -6.54, "lower_mark_eV": -6.6, "upper_mark_eV": -6.4}, "Te 5s": {"electrons_per_atom": 1.9, "centre_eV": -10.52, "lower_mark_eV": -11.0, "upper_mark_eV": -8.6}, "Te 5p": {"electrons_per_atom": 5.2, "centre_eV": -1.88, "lower_mark_eV": -4.0, "upper_mark_eV": -0.6}}, "shares_within_0.3_eV_of_the_valence_band_top_percent": {"Te 5p": 94, "Zn 3d": 2, "the rest": 3}, "shares_within_0.3_eV_of_the_conduction_band_bottom_percent": {"Te 5s": 20, "Te 5p": 14, "the rest": 65}, "shares_of_the_highest_filled_state_percent": {"Te 5p": 95, "Zn 3d": 3, "the rest": 2}, "shares_of_the_lowest_empty_state_percent": {"Te 5s": 24, "Te 5p": 8, "the rest": 69}}, "structure": {"cell": {"a": 4.413, "c": 21.85}, "sites": [["Mg", "3a", 0, 0, 0], ["Zn", "3a", 0, 0, 0.4994], ["Te", "3a", 0, 0, 0.1277], ["Te", "3a", 0, 0, 0.6202]], "relaxed_in": "r²SCAN+rVV10", "starting_structure": "a calculated one from the Alexandria database"}, "ground_state": {"method": "r²SCAN+rVV10", "program": "our DFT code", "energy_above_hull_meV_per_atom": 24, "magnetic_order": "none"}, "notes_on_the_results": {"notes": ["The rest of the states lies in shells that aren't named, such as most elements' outer s, or in no orbital, as between the atoms. At the conduction-band bottom it is so large that the named shells are a poor description. Most metals' empty p shells aren't projected on, so their neighbours' counts and shares take in part of that weight.", "The remaining notes are on the crystal's structure and ground state.", "Another structure of this formula, one from Alexandria in space group I-42d, lies 9 meV per atom below the crystal."]}, "run_times": {"this_property": ["Our DFT code, r²SCAN+rVV10 single point with density of states (4 atoms, 7×7×7 k-mesh, 15×15×15 k-mesh for the density of states): 14 s on 16 vCPUs (AMD EPYC)."]}}